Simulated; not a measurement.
{"formula": "Zr5CuIn4", "space_group": "P4/mmm", "property": "orbital make-up of the electronic states", "method": {"name": "r²SCAN, with Löwdin's projections of the states", "program": "our DFT code", "known_error": "In our tests on 61 crystals, our DFT code and VASP agreed within 0.05 eV on a centre and 1 point on a share nine times in ten, but another choice of orbitals often changes a share by 10 to 60% of itself, and typically moves a centre by 0.1 eV, or by 0.3 for an early metal's d and 0.7 for a metal's p."}, "notes": ["Our DFT code projects the states on free atoms' orbitals, made orthogonal by Löwdin's method, and our own script averages over energy, so counts and shares are approximate.", "A shell's centre is the mean energy of the middle 80% of its filled states, over all its element's atoms, and its marks are the means around their 10% and 90% points. Its count includes its share of the bonds, so a formally empty shell has one too.", "Energies are from the Fermi level, and states are counted down to −12 eV, or −17 for Zr 4d, In 5s and In 5p. A shell may have gaps between its marks, so its centre is a mean and needn't be a level. Weight in a distant band can pull a mark far out, and the centre too.", "Densities of states are of both spins, and are converged to about 5%, except beside narrow peaks and in dips. Those at the Fermi level are averaged over about 0.1 eV, so beside a steep edge they take in its tail.", "The rest of the states lies in shells that aren't named, such as most elements' outer s, or in no orbital, as between the atoms. Most metals' empty p shells aren't projected on, so their neighbours' counts and shares take in part of that weight.", "These states are calculated without spin–orbit coupling, which would split In 5p."], "structure": {"cell": {"a": 3.13, "c": 21.383}, "sites": [["Zr", "1a", 0, 0, 0], ["Zr", "2g", 0, 0, 0.2096], ["Zr", "2g", 0, 0, 0.417], ["Cu", "1d", 0.5, 0.5, 0.5], ["In", "2h", 0.5, 0.5, 0.1046], ["In", "2h", 0.5, 0.5, 0.3128]], "relaxed_in": "r²SCAN", "starting_structure": "a calculated one from the Alexandria database"}, "values": {"filled_shells": {"Zr 4d": {"electrons_per_atom": 3.2, "centre_eV": -1.64, "lower_mark_eV": -4.6, "upper_mark_eV": -0.3}, "Cu 3d": {"electrons_per_atom": 9.6, "centre_eV": -3.35, "lower_mark_eV": -3.8, "upper_mark_eV": -2.4}, "In 5s": {"electrons_per_atom": 1.1, "centre_eV": -6.19, "lower_mark_eV": -8.3, "upper_mark_eV": -3.1}, "In 5p": {"electrons_per_atom": 2.3, "centre_eV": -2.82, "lower_mark_eV": -6.6, "upper_mark_eV": -0.9}}, "states_at_the_fermi_level_per_eV_per_atom": 0.57, "mean_states_per_eV_per_atom_in_ranges_from_the_fermi_level": {"−1.5 to 0 eV": 0.75, "−0.3 to 0 eV": 0.56, "0 to 0.3 eV": 0.59, "0 to 1.5 eV": 0.59}, "shares_at_the_fermi_level_percent": {"Zr 4d": 79, "In 5p": 10, "Cu 3d": 2, "In 5s": 2, "the rest": 7}, "states_at_the_fermi_level_per_eV_per_atom_of_its_element": {"Zr 4d": 0.9, "Cu 3d": 0.13, "In 5s": 0.022, "In 5p": 0.14}}, "ground_state": {"method": "r²SCAN", "program": "our DFT code", "energy_above_hull_meV_per_atom": 34, "magnetic_order": "none"}, "notes_on_the_results": {"notes": ["Within 1.5 eV of the Fermi level the density of states, per eV and atom and averaged over about 0.1 eV, is highest (1.09) at −0.50 eV. It stays above half of that from −1.33 to −0.18 eV. Within 1.5 eV of the Fermi level it is lowest (0.43) at +0.90 eV."]}, "run_times": {"this_property": ["Our DFT code, r²SCAN single point with density of states (10 atoms, 363 k-points, 1,323-point k-mesh for the density of states): 18 s on 16 vCPUs (AMD EPYC)."]}}